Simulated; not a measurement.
{"material": "amorphous B₀.₈Mg₀.₂O₁.₄ on 4H-SiC", "family": "amorphous insulators on GaN and silicon carbide", "design": {"channel": "4H-SiC", "host": "B", "guest": "Mg", "share": 0.2, "nitrogen": 0}, "what": "one periodic stack of amorphous B₀.₈Mg₀.₂O₁.₄ and 4H-SiC(0001), with two interfaces", "formula": "Mg10B40C120H24O82Si120", "method": "Quenched from the melt with the learned potential PET-MAD, and partly relaxed in r²SCAN with the channel's inner planes held. The barriers use this stack's line-up, HSE06 edges for the channel, and dielectric-dependent PBE0 edges for the vibrating glass. The channel is two mirrored halves, whose backs are capped with hydrogen and face each other across a gap.", "check_against_measurements": {"summary": "Barriers for holes were compared with 18 photoemission values from three groups, mostly of simple oxides on GaN. A change of insulator within one group's values was 0.63 eV off, against 1.03 eV for predicting no change, but among the metal oxides alone it was hardly better than predicting no change. Barriers for electrons failed the same check (1.6 eV off, no better than no change), and oxynitrides, the interface's own dipole and the other properties are unchecked.", "properties": {"barrier for holes": {"bar": "missed, with an error in a change of 0.63 eV, where 0.5 was allowed and predicting no change gives 1.03", "least_change_taken_as_resolved": "0.65 eV"}}, "failed": {"barrier for electrons": "an error in a change of 1.63 eV, against a bar of 0.50 and 1.60 for predicting no change"}}, "caveats": ["The hybrid's gaps of these glasses can miss those of real films by about 2 eV either way. Silica's is 9.9 eV against a measured 8.9 (Afanas'ev and Stesmans, 2000), and MgO's barriers on GaN are 2.3 eV for holes and 0.1 for electrons, against a measured 1.2 and 2.8 (Supardan and colleagues, 2019)."], "caution": "Some of these results are doubtful; see the notes after them.", "quench_ps": 13.8, "barriers_ev": {"electrons": 1.655, "holes": 4.153}, "r2scan_gap_at_one_k_point_ev": 1.642, "largest_force_left_ev_angstrom": 0.165, "structure_from_learned_potential": {"lattice_angstrom": [[9.228, 5.328, 0.0], [-9.228, 5.328, 0.0], [0.0, 0.0, 46.816]], "sites_fractional": [["Si", 0.9988, 0.5003, 0.5857], ["Si", 0.1642, 0.8391, 0.5866], ["Si", 0.0013, 0.9999, 0.5838], ["Si", 0.1652, 0.3316, 0.5865], ["Si", 0.3345, 0.6652, 0.5871], ["Si", 0.3393, 0.1722, 0.5842], ["Si", 0.4982, 0.4931, 0.5856], ["Si", 0.6649, 0.835, 0.5843], ["Si", 0.503, 0.9988, 0.584], ["Si", 0.6616, 0.3296, 0.5836], ["Si", 0.8308, 0.6665, 0.5848], ["Si", 0.8294, 0.1623, 0.5848], ["C", 0.1659, 0.6698, 0.5739], ["C", 0.3342, 0.0004, 0.5729], ["C", 0.1682, 0.1671, 0.5718], ["C", 0.3325, 0.4974, 0.5726], ["C", 0.4976, 0.8311, 0.571], ["C", 0.501, 0.334, 0.5694], ["C", 0.6636, 0.6655, 0.5729], ["C", 0.8352, 0.9996, 0.5711], ["C", 0.6669, 0.1665, 0.5706], ["C", 0.8319, 0.4993, 0.5725], ["C", 0.9979, 0.832, 0.5715], ["C", 0.998, 0.3326, 0.573], ["Si", 0.1668, 0.6677, 0.5325], ["Si", 0.3334, 0.9997, 0.5319], ["Si", 0.1672, 0.1674, 0.5316], ["Si", 0.3333, 0.4994, 0.5322], ["Si", 0.4991, 0.8324, 0.5314], ["Si", 0.4998, 0.3335, 0.5305], ["Si", 0.6656, 0.6662, 0.5319], ["Si", 0.8338, 0.0001, 0.5312], ["Si", 0.6667, 0.1666, 0.531], ["Si", 0.8332, 0.4999, 0.5317], ["Si", 0.9996, 0.8328, 0.5313], ["Si", 0.9997, 0.3333, 0.5321], ["C", 0.1667, 0.5, 0.5183], ["C", 0.3333, 0.8333, 0.5183], ["C", 0.1667, 1.0, 0.5183], ["C", 0.3333, 0.3333, 0.5183], ["C", 0.5, 0.6667, 0.5183], ["C", 0.5, 0.1667, 0.5183], ["C", 0.6667, 0.5, 0.5183], ["C", 0.8333, 0.8333, 0.5183], ["C", 0.6667, 1.0, 0.5183], ["C", 0.8333, 0.3333, 0.5183], ["C", 0.0, 0.6667, 0.5183], ["C", 0.0, 0.1667, 0.5183], ["Si", 0.1667, 0.5, 0.4778], ["Si", 0.3333, 0.8333, 0.4778], ["Si", 0.1667, 1.0, 0.4778], ["Si", 0.3333, 0.3333, 0.4778], ["Si", 0.5, 0.6667, 0.4778], ["Si", 0.5, 0.1667, 0.4778], ["Si", 0.6667, 0.5, 0.4778], ["Si", 0.8333, 0.8333, 0.4778], ["Si", 0.6667, 1.0, 0.4778], ["Si", 0.8333, 0.3333, 0.4778], ["Si", 0.0, 0.6667, 0.4778], ["Si", 0.0, 0.1667, 0.4778], ["C", 0.1667, 0.6667, 0.4643], ["C", 0.3333, 0.0, 0.4643], ["C", 0.1667, 0.1667, 0.4643], ["C", 0.3333, 0.5, 0.4643], ["C", 0.5, 0.8333, 0.4643], ["C", 0.5, 0.3333, 0.4643], ["C", 0.6667, 0.6667, 0.4643], ["C", 0.8333, 0.0, 0.4643], ["C", 0.6667, 0.1667, 0.4643], ["C", 0.8333, 0.5, 0.4643], ["C", 0.0, 0.8333, 0.4643], ["C", 0.0, 0.3333, 0.4643], ["Si", 0.1667, 0.6667, 0.424], ["Si", 0.3333, 0.0, 0.424], ["Si", 0.1667, 0.1667, 0.424], ["Si", 0.3333, 0.5, 0.424], ["Si", 0.5, 0.8333, 0.424], ["Si", 0.5, 0.3333, 0.424], ["Si", 0.6667, 0.6667, 0.424], ["Si", 0.8333, 0.0, 0.424], ["Si", 0.6667, 0.1667, 0.424], ["Si", 0.8333, 0.5, 0.424], ["Si", 0.0, 0.8333, 0.424], ["Si", 0.0, 0.3333, 0.424], ["C", 1.0, 0.5, 0.4107], ["C", 0.1667, 0.8333, 0.4107], ["C", 0.0, 0.0, 0.4107], ["C", 0.1667, 0.3333, 0.4107], ["C", 0.3333, 0.6667, 0.4107], ["C", 0.3333, 0.1667, 0.4107], ["C", 0.5, 0.5, 0.4107], ["C", 0.6667, 0.8333, 0.4107], ["C", 0.5, 1.0, 0.4107], ["C", 0.6667, 0.3333, 0.4107], ["C", 0.8333, 0.6667, 0.4107], ["C", 0.8333, 0.1667, 0.4107], ["Si", 1.0, 0.5, 0.3702], ["Si", 0.1667, 0.8333, 0.3702], ["Si", 0.0, 0.0, 0.3702], ["Si", 0.1667, 0.3333, 0.3702], ["Si", 0.3333, 0.6667, 0.3702], ["Si", 0.3333, 0.1667, 0.3702], ["Si", 0.5, 0.5, 0.3702], ["Si", 0.6667, 0.8333, 0.3702], ["Si", 0.5, 1.0, 0.3702], ["Si", 0.6667, 0.3333, 0.3702], ["Si", 0.8333, 0.6667, 0.3702], ["Si", 0.8333, 0.1667, 0.3702], ["C", 0.1667, 0.6667, 0.3568], ["C", 0.3333, 0.0, 0.3568], ["C", 0.1667, 0.1667, 0.3568], ["C", 0.3333, 0.5, 0.3568], ["C", 0.5, 0.8333, 0.3568], ["C", 0.5, 0.3333, 0.3568], ["C", 0.6667, 0.6667, 0.3568], ["C", 0.8333, 0.0, 0.3568], ["C", 0.6667, 0.1667, 0.3568], ["C", 0.8333, 0.5, 0.3568], ["C", 0.0, 0.8333, 0.3568], ["C", 0.0, 0.3333, 0.3568], ["H", 0.1667, 0.6667, 0.3339], ["H", 0.3333, 0.0, 0.3339], ["H", 0.1667, 0.1667, 0.3339], ["H", 0.3333, 0.5, 0.3339], ["H", 0.5, 0.8333, 0.3339], ["H", 0.5, 0.3333, 0.3339], ["H", 0.6667, 0.6667, 0.3339], ["H", 0.8333, 0.0, 0.3339], ["H", 0.6667, 0.1667, 0.3339], ["H", 0.8333, 0.5, 0.3339], ["H", 0.0, 0.8333, 0.3339], ["H", 0.0, 0.3333, 0.3339], ["Si", 0.9979, 0.4987, 0.0022], ["Si", 0.1614, 0.8308, 0.9993], ["Si", 0.0055, 0.0054, 0.9982], ["Si", 0.1709, 0.3405, 0.0011], ["Si", 0.3292, 0.6641, 0.0016], ["Si", 0.3346, 0.1679, 0.0014], ["Si", 0.5029, 0.5102, 0.0005], ["Si", 0.6657, 0.8322, 0.9995], ["Si", 0.5081, 0.9994, 0.9965], ["Si", 0.654, 0.3323, 0.9983], ["Si", 0.8392, 0.671, 0.0001], ["Si", 0.8337, 0.1809, 0.9987], ["C", 0.1637, 0.667, 0.0141], ["C", 0.3343, 0.9969, 0.0115], ["C", 0.1677, 0.1706, 0.0133], ["C", 0.3357, 0.5029, 0.0151], ["C", 0.4991, 0.8312, 0.0131], ["C", 0.4977, 0.3395, 0.014], ["C", 0.6724, 0.6711, 0.0136], ["C", 0.8332, 0.0066, 0.0099], ["C", 0.6651, 0.1717, 0.0126], ["C", 0.8281, 0.4979, 0.0127], ["C", 0.0009, 0.8383, 0.0138], ["C", 0.0013, 0.3345, 0.0144], ["Si", 0.1663, 0.6671, 0.0541], ["Si", 0.3338, 0.9987, 0.0528], ["Si", 0.1667, 0.1671, 0.0536], ["Si", 0.334, 0.5002, 0.0545], ["Si", 0.4999, 0.8333, 0.0534], ["Si", 0.5, 0.3348, 0.0539], ["Si", 0.6678, 0.6674, 0.0538], ["Si", 0.8332, 0.0015, 0.0525], ["Si", 0.6662, 0.1677, 0.053], ["Si", 0.8314, 0.4989, 0.0535], ["Si", 0.0004, 0.8346, 0.0537], ["Si", 0.9998, 0.333, 0.0543], ["C", 0.1667, 0.5, 0.0671], ["C", 0.3333, 0.8333, 0.0671], ["C", 0.1667, 1.0, 0.0671], ["C", 0.3333, 0.3333, 0.0671], ["C", 0.5, 0.6667, 0.0671], ["C", 0.5, 0.1667, 0.0671], ["C", 0.6667, 0.5, 0.0671], ["C", 0.8333, 0.8333, 0.0671], ["C", 0.6667, 1.0, 0.0671], ["C", 0.8333, 0.3333, 0.0671], ["C", 0.0, 0.6667, 0.0671], ["C", 0.0, 0.1667, 0.0671], ["Si", 0.1667, 0.5, 0.1076], ["Si", 0.3333, 0.8333, 0.1076], ["Si", 0.1667, 1.0, 0.1076], ["Si", 0.3333, 0.3333, 0.1076], ["Si", 0.5, 0.6667, 0.1076], ["Si", 0.5, 0.1667, 0.1076], ["Si", 0.6667, 0.5, 0.1076], ["Si", 0.8333, 0.8333, 0.1076], ["Si", 0.6667, 1.0, 0.1076], ["Si", 0.8333, 0.3333, 0.1076], ["Si", 0.0, 0.6667, 0.1076], ["Si", 0.0, 0.1667, 0.1076], ["C", 0.1667, 0.6667, 0.121], ["C", 0.3333, 0.0, 0.121], ["C", 0.1667, 0.1667, 0.121], ["C", 0.3333, 0.5, 0.121], ["C", 0.5, 0.8333, 0.121], ["C", 0.5, 0.3333, 0.121], ["C", 0.6667, 0.6667, 0.121], ["C", 0.8333, 0.0, 0.121], ["C", 0.6667, 0.1667, 0.121], ["C", 0.8333, 0.5, 0.121], ["C", 0.0, 0.8333, 0.121], ["C", 0.0, 0.3333, 0.121], ["Si", 0.1667, 0.6667, 0.1614], ["Si", 0.3333, 0.0, 0.1614], ["Si", 0.1667, 0.1667, 0.1614], ["Si", 0.3333, 0.5, 0.1614], ["Si", 0.5, 0.8333, 0.1614], ["Si", 0.5, 0.3333, 0.1614], ["Si", 0.6667, 0.6667, 0.1614], ["Si", 0.8333, 0.0, 0.1614], ["Si", 0.6667, 0.1667, 0.1614], ["Si", 0.8333, 0.5, 0.1614], ["Si", 0.0, 0.8333, 0.1614], ["Si", 0.0, 0.3333, 0.1614], ["C", 1.0, 0.5, 0.1747], ["C", 0.1667, 0.8333, 0.1747], ["C", 0.0, 0.0, 0.1747], ["C", 0.1667, 0.3333, 0.1747], ["C", 0.3333, 0.6667, 0.1747], ["C", 0.3333, 0.1667, 0.1747], ["C", 0.5, 0.5, 0.1747], ["C", 0.6667, 0.8333, 0.1747], ["C", 0.5, 1.0, 0.1747], ["C", 0.6667, 0.3333, 0.1747], ["C", 0.8333, 0.6667, 0.1747], ["C", 0.8333, 0.1667, 0.1747], ["Si", 1.0, 0.5, 0.2151], ["Si", 0.1667, 0.8333, 0.2151], ["Si", 0.0, 0.0, 0.2151], ["Si", 0.1667, 0.3333, 0.2151], ["Si", 0.3333, 0.6667, 0.2151], ["Si", 0.3333, 0.1667, 0.2151], ["Si", 0.5, 0.5, 0.2151], ["Si", 0.6667, 0.8333, 0.2151], ["Si", 0.5, 1.0, 0.2151], ["Si", 0.6667, 0.3333, 0.2151], ["Si", 0.8333, 0.6667, 0.2151], ["Si", 0.8333, 0.1667, 0.2151], ["C", 0.1667, 0.6667, 0.2286], ["C", 0.3333, 0.0, 0.2286], ["C", 0.1667, 0.1667, 0.2286], ["C", 0.3333, 0.5, 0.2286], ["C", 0.5, 0.8333, 0.2286], ["C", 0.5, 0.3333, 0.2286], ["C", 0.6667, 0.6667, 0.2286], ["C", 0.8333, 0.0, 0.2286], ["C", 0.6667, 0.1667, 0.2286], ["C", 0.8333, 0.5, 0.2286], ["C", 0.0, 0.8333, 0.2286], ["C", 0.0, 0.3333, 0.2286], ["H", 0.1667, 0.6667, 0.2515], ["H", 0.3333, 0.0, 0.2515], ["H", 0.1667, 0.1667, 0.2515], ["H", 0.3333, 0.5, 0.2515], ["H", 0.5, 0.8333, 0.2515], ["H", 0.5, 0.3333, 0.2515], ["H", 0.6667, 0.6667, 0.2515], ["H", 0.8333, 0.0, 0.2515], ["H", 0.6667, 0.1667, 0.2515], ["H", 0.8333, 0.5, 0.2515], ["H", 0.0, 0.8333, 0.2515], ["H", 0.0, 0.3333, 0.2515], ["O", 0.4808, 0.3801, 0.7925], ["O", 0.1803, 0.3693, 0.9664], ["O", 0.8064, 0.9068, 0.7389], ["O", 0.1039, 0.5561, 0.8425], ["O", 0.0546, 0.4692, 0.744], ["O", 0.6557, 0.9947, 0.6589], ["O", 0.3582, 0.7036, 0.891], ["B", 0.0327, 0.3327, 0.7381], ["B", 0.1923, 0.7103, 0.6812], ["O", 0.1436, 0.3115, 0.7413], ["B", 0.4775, 0.313, 0.8196], ["O", 0.1259, 0.7834, 0.693], ["B", 0.8488, 0.213, 0.6988], ["O", 0.6254, 0.3453, 0.8245], ["O", 0.6135, 0.3687, 0.7052], ["O", 0.7994, 0.129, 0.6192], ["B", 0.0424, 0.7659, 0.7172], ["O", 0.2948, 0.2262, 0.7606], ["O", 0.9105, 0.0628, 0.929], ["B", 0.3797, 0.6364, 0.9121], ["B", 0.4292, 0.9107, 0.6894], ["B", 0.4526, 0.6106, 0.7632], ["B", 0.5213, 0.3683, 0.6848], ["B", 0.7726, 0.9992, 0.6713], ["O", 0.6653, 0.8638, 0.6184], ["Mg", 0.468, 0.8437, 0.7876], ["O", 0.2505, 0.9148, 0.8396], ["Mg", 0.078, 0.1711, 0.6511], ["O", 0.5237, 0.9442, 0.7121], ["O", 0.4131, 0.0106, 0.6751], ["O", 0.6318, 0.3181, 0.6183], ["O", 0.7577, 0.2636, 0.6897], ["O", 0.8499, 0.3921, 0.8425], ["O", 0.5476, 0.9996, 0.9638], ["B", 0.0263, 0.2774, 0.798], ["B", 0.1799, 0.1984, 0.7399], ["B", 0.2509, 0.5026, 0.9528], ["B", 0.9937, 0.7063, 0.9524], ["B", 0.2978, 0.8575, 0.8178], ["O", 0.3697, 0.0249, 0.7333], ["O", 0.3679, 0.1966, 0.6186], ["O", 0.171, 0.1575, 0.925], ["Mg", 0.5745, 0.149, 0.6512], ["O", 0.3533, 0.774, 0.8272], ["O", 0.0552, 0.0578, 0.7471], ["B", 0.951, 0.9394, 0.7349], ["B", 0.3012, 0.2516, 0.9142], ["O", 0.8943, 0.3913, 0.9227], ["B", 0.6734, 0.7786, 0.7324], ["O", 0.5181, 0.6872, 0.9243], ["O", 0.3349, 0.762, 0.684], ["O", 0.5027, 0.459, 0.6201], ["O", 0.5634, 0.0237, 0.7597], ["B", 0.7012, 0.3189, 0.8436], ["B", 0.4836, 0.0002, 0.7353], ["B", 0.2801, 0.3231, 0.6931], ["O", 0.4412, 0.2879, 0.9244], ["O", 0.6527, 0.7079, 0.7074], ["O", 0.6555, 0.8069, 0.9642], ["O", 0.8635, 0.6737, 0.9652], ["Mg", 0.2389, 0.728, 0.866], ["O", 0.6286, 0.2078, 0.8637], ["O", 0.0356, 0.0122, 0.9646], ["O", 0.9972, 0.4995, 0.6211], ["B", 0.722, 0.0007, 0.8255], ["O", 0.9099, 0.2062, 0.7843], ["B", 0.3063, 0.065, 0.8393], ["O", 0.1891, 0.3451, 0.677], ["O", 0.2659, 0.5093, 0.9244], ["O", 0.145, 0.0242, 0.6605], ["B", 0.7238, 0.746, 0.6818], ["O", 0.3784, 0.1456, 0.8155], ["B", 0.9981, 0.5527, 0.6471], ["O", 0.8391, 0.4541, 0.7245], ["B", 0.9739, 0.492, 0.8556], ["B", 0.1122, 0.9623, 0.6346], ["B", 0.6636, 0.99, 0.6275], ["O", 0.981, 0.8516, 0.7178], ["O", 0.1474, 0.352, 0.8091], ["O", 0.3534, 0.177, 0.9672], ["O", 0.8411, 0.2264, 0.9633], ["O", 0.0315, 0.6752, 0.7384], ["O", 0.6546, 0.0612, 0.902], ["B", 0.4731, 0.2638, 0.9513], ["B", 0.9734, 0.5279, 0.7362], ["O", 0.517, 0.3057, 0.6593], ["Mg", 0.2519, 0.5583, 0.8173], ["O", 0.3028, 0.8885, 0.79], ["O", 0.6749, 0.9334, 0.8015], ["O", 0.1163, 0.5846, 0.6651], ["O", 0.3153, 0.3244, 0.8885], ["B", 0.344, 0.2756, 0.8643], ["O", 0.4198, 0.361, 0.842], ["O", 0.3741, 0.6321, 0.7826], ["O", 0.1264, 0.7953, 0.9649], ["O", 0.7217, 0.6398, 0.6659], ["O", 0.8312, 0.6734, 0.6198], ["O", 0.1553, 0.3245, 0.6211], ["O", 0.0206, 0.0025, 0.6193], ["O", 0.3347, 0.6567, 0.6209], ["O", 0.4272, 0.4155, 0.6907], ["B", 0.5581, 0.6746, 0.951], ["O", 0.5103, 0.5436, 0.9654], ["O", 0.536, 0.0042, 0.6186], ["O", 0.7662, 0.0707, 0.8479], ["O", 0.2317, 0.1965, 0.7099], ["O", 0.3093, 0.6347, 0.9672], ["O", 0.1528, 0.8699, 0.6217], ["O", 0.9892, 0.4846, 0.9673], ["B", 0.0342, 0.0817, 0.9384], ["Mg", 0.3503, 0.0766, 0.7743], ["B", 0.3996, 0.3643, 0.7699], ["B", 0.4987, 0.3265, 0.6286], ["B", 0.9504, 0.5296, 0.9112], ["Mg", 0.2481, 0.4991, 0.6468], ["O", 0.8853, 0.1337, 0.6804], ["B", 0.9061, 0.3639, 0.9509], ["Mg", 0.7103, 0.0136, 0.9381], ["O", 0.9899, 0.6554, 0.9253], ["O", 0.8908, 0.5698, 0.6587], ["Mg", 0.2615, 0.032, 0.695], ["O", 0.5696, 0.742, 0.7522], ["O", 0.4315, 0.4825, 0.753], ["O", 0.8969, 0.2295, 0.7262], ["O", 0.7987, 0.8883, 0.6733], ["B", 0.8131, 0.628, 0.6469], ["B", 0.6623, 0.129, 0.8801], ["O", 0.9754, 0.5501, 0.8824], ["B", 0.7364, 0.3623, 0.7065], ["O", 0.2889, 0.1251, 0.8628], ["O", 0.6136, 0.324, 0.9632], ["Mg", 0.7585, 0.0456, 0.7645]]}, "structure_after_r2scan": {"lattice_angstrom": [[9.228, 5.328, 0.0], [-9.228, 5.328, 0.0], [0.0, 0.0, 46.816]], "sites_fractional": [["Si", 0.9994, 0.4991, 0.5858], ["Si", 0.1649, 0.8372, 0.5864], ["Si", 0.0022, 0.9989, 0.5841], ["Si", 0.1649, 0.3302, 0.5865], ["Si", 0.3352, 0.6643, 0.5872], ["Si", 0.339, 0.1707, 0.5844], ["Si", 0.4983, 0.4925, 0.5859], ["Si", 0.6654, 0.834, 0.5846], ["Si", 0.5028, 0.9973, 0.5842], ["Si", 0.6621, 0.3287, 0.5836], ["Si", 0.8318, 0.6653, 0.585], ["Si", 0.8291, 0.1613, 0.585], ["C", 0.1665, 0.6685, 0.574], ["C", 0.3344, 0.9995, 0.573], ["C", 0.1683, 0.1661, 0.572], ["C", 0.3326, 0.4964, 0.5728], ["C", 0.4981, 0.8301, 0.5712], ["C", 0.5009, 0.3332, 0.5697], ["C", 0.6643, 0.6645, 0.5733], ["C", 0.8359, 0.9988, 0.5715], ["C", 0.6666, 0.1655, 0.5708], ["C", 0.8324, 0.4982, 0.5727], ["C", 0.9982, 0.831, 0.5717], ["C", 0.9978, 0.3315, 0.5732], ["Si", 0.1668, 0.6675, 0.5325], ["Si", 0.3336, 0.9996, 0.5318], ["Si", 0.1673, 0.1672, 0.5316], ["Si", 0.3334, 0.4992, 0.5322], ["Si", 0.4991, 0.8322, 0.5314], ["Si", 0.4997, 0.3333, 0.5306], ["Si", 0.6655, 0.6661, 0.532], ["Si", 0.8341, 0.9999, 0.5314], ["Si", 0.6667, 0.1665, 0.5311], ["Si", 0.8332, 0.4996, 0.5317], ["Si", 0.9996, 0.8327, 0.5314], ["Si", 0.9994, 0.3329, 0.532], ["C", 0.1667, 0.5, 0.5183], ["C", 0.3333, 0.8333, 0.5183], ["C", 0.1667, 1.0, 0.5183], ["C", 0.3333, 0.3333, 0.5183], ["C", 0.5, 0.6667, 0.5183], ["C", 0.5, 0.1667, 0.5183], ["C", 0.6667, 0.5, 0.5183], ["C", 0.8333, 0.8333, 0.5183], ["C", 0.6667, 1.0, 0.5183], ["C", 0.8333, 0.3333, 0.5183], ["C", 0.0, 0.6667, 0.5183], ["C", 0.0, 0.1667, 0.5183], ["Si", 0.1667, 0.5, 0.4778], ["Si", 0.3333, 0.8333, 0.4778], ["Si", 0.1667, 1.0, 0.4778], ["Si", 0.3333, 0.3333, 0.4778], ["Si", 0.5, 0.6667, 0.4778], ["Si", 0.5, 0.1667, 0.4778], ["Si", 0.6667, 0.5, 0.4778], ["Si", 0.8333, 0.8333, 0.4778], ["Si", 0.6667, 1.0, 0.4778], ["Si", 0.8333, 0.3333, 0.4778], ["Si", 0.0, 0.6667, 0.4778], ["Si", 0.0, 0.1667, 0.4778], ["C", 0.1667, 0.6667, 0.4643], ["C", 0.3333, 0.0, 0.4643], ["C", 0.1667, 0.1667, 0.4643], ["C", 0.3333, 0.5, 0.4643], ["C", 0.5, 0.8333, 0.4643], ["C", 0.5, 0.3333, 0.4643], ["C", 0.6667, 0.6667, 0.4643], ["C", 0.8333, 0.0, 0.4643], ["C", 0.6667, 0.1667, 0.4643], ["C", 0.8333, 0.5, 0.4643], ["C", 0.0, 0.8333, 0.4643], ["C", 0.0, 0.3333, 0.4643], ["Si", 0.1667, 0.6667, 0.424], ["Si", 0.3333, 0.0, 0.424], ["Si", 0.1667, 0.1667, 0.424], ["Si", 0.3333, 0.5, 0.424], ["Si", 0.5, 0.8333, 0.424], ["Si", 0.5, 0.3333, 0.424], ["Si", 0.6667, 0.6667, 0.424], ["Si", 0.8333, 0.0, 0.424], ["Si", 0.6667, 0.1667, 0.424], ["Si", 0.8333, 0.5, 0.424], ["Si", 0.0, 0.8333, 0.424], ["Si", 0.0, 0.3333, 0.424], ["C", 1.0, 0.5, 0.4107], ["C", 0.1667, 0.8333, 0.4107], ["C", 0.0, 0.0, 0.4107], ["C", 0.1667, 0.3333, 0.4107], ["C", 0.3333, 0.6667, 0.4107], ["C", 0.3333, 0.1667, 0.4107], ["C", 0.5, 0.5, 0.4107], ["C", 0.6667, 0.8333, 0.4107], ["C", 0.5, 1.0, 0.4107], ["C", 0.6667, 0.3333, 0.4107], ["C", 0.8333, 0.6667, 0.4107], ["C", 0.8333, 0.1667, 0.4107], ["Si", 1.0, 0.5, 0.3702], ["Si", 0.1667, 0.8333, 0.3702], ["Si", 0.0, 0.0, 0.3702], ["Si", 0.1667, 0.3333, 0.3702], ["Si", 0.3333, 0.6667, 0.3702], ["Si", 0.3333, 0.1667, 0.3702], ["Si", 0.5, 0.5, 0.3702], ["Si", 0.6667, 0.8333, 0.3702], ["Si", 0.5, 1.0, 0.3702], ["Si", 0.6667, 0.3333, 0.3702], ["Si", 0.8333, 0.6667, 0.3702], ["Si", 0.8333, 0.1667, 0.3702], ["C", 0.1667, 0.6667, 0.3568], ["C", 0.3333, 0.0, 0.3568], ["C", 0.1667, 0.1667, 0.3568], ["C", 0.3333, 0.5, 0.3568], ["C", 0.5, 0.8333, 0.3568], ["C", 0.5, 0.3333, 0.3568], ["C", 0.6667, 0.6667, 0.3568], ["C", 0.8333, 0.0, 0.3568], ["C", 0.6667, 0.1667, 0.3568], ["C", 0.8333, 0.5, 0.3568], ["C", 0.0, 0.8333, 0.3568], ["C", 0.0, 0.3333, 0.3568], ["H", 0.1667, 0.6667, 0.3339], ["H", 0.3333, 0.0, 0.3339], ["H", 0.1667, 0.1667, 0.3339], ["H", 0.3333, 0.5, 0.3339], ["H", 0.5, 0.8333, 0.3339], ["H", 0.5, 0.3333, 0.3339], ["H", 0.6667, 0.6667, 0.3339], ["H", 0.8333, 0.0, 0.3339], ["H", 0.6667, 0.1667, 0.3339], ["H", 0.8333, 0.5, 0.3339], ["H", 0.0, 0.8333, 0.3339], ["H", 0.0, 0.3333, 0.3339], ["Si", 0.9979, 0.4977, 0.0025], ["Si", 0.1615, 0.8302, 0.9995], ["Si", 0.0052, 0.005, 0.9983], ["Si", 0.1707, 0.3392, 0.0015], ["Si", 0.3293, 0.663, 0.0014], ["Si", 0.3342, 0.1666, 0.0014], ["Si", 0.5027, 0.5083, 0.001], ["Si", 0.6648, 0.8306, 0.9995], ["Si", 0.5084, 0.9988, 0.997], ["Si", 0.6543, 0.3312, 0.9986], ["Si", 0.839, 0.6698, 0.0001], ["Si", 0.8333, 0.1791, 0.9991], ["C", 0.1643, 0.6664, 0.0139], ["C", 0.3342, 0.9963, 0.0116], ["C", 0.1677, 0.1697, 0.0133], ["C", 0.3356, 0.5022, 0.0151], ["C", 0.4987, 0.83, 0.0131], ["C", 0.4974, 0.3381, 0.0141], ["C", 0.6726, 0.6701, 0.0136], ["C", 0.8329, 0.0051, 0.0099], ["C", 0.6652, 0.1709, 0.0129], ["C", 0.8283, 0.4974, 0.0128], ["C", 0.0007, 0.8378, 0.0137], ["C", 0.0013, 0.3336, 0.0146], ["Si", 0.1665, 0.667, 0.054], ["Si", 0.3335, 0.9983, 0.0528], ["Si", 0.1668, 0.1671, 0.0536], ["Si", 0.334, 0.5001, 0.0545], ["Si", 0.4996, 0.8327, 0.0534], ["Si", 0.4999, 0.3346, 0.0539], ["Si", 0.668, 0.6672, 0.0538], ["Si", 0.833, 0.0011, 0.0525], ["Si", 0.6662, 0.1676, 0.0532], ["Si", 0.8313, 0.4987, 0.0535], ["Si", 0.0002, 0.8345, 0.0536], ["Si", 0.9998, 0.3327, 0.0543], ["C", 0.1667, 0.5, 0.0671], ["C", 0.3333, 0.8333, 0.0671], ["C", 0.1667, 1.0, 0.0671], ["C", 0.3333, 0.3333, 0.0671], ["C", 0.5, 0.6667, 0.0671], ["C", 0.5, 0.1667, 0.0671], ["C", 0.6667, 0.5, 0.0671], ["C", 0.8333, 0.8333, 0.0671], ["C", 0.6667, 1.0, 0.0671], ["C", 0.8333, 0.3333, 0.0671], ["C", 0.0, 0.6667, 0.0671], ["C", 0.0, 0.1667, 0.0671], ["Si", 0.1667, 0.5, 0.1076], ["Si", 0.3333, 0.8333, 0.1076], ["Si", 0.1667, 1.0, 0.1076], ["Si", 0.3333, 0.3333, 0.1076], ["Si", 0.5, 0.6667, 0.1076], ["Si", 0.5, 0.1667, 0.1076], ["Si", 0.6667, 0.5, 0.1076], ["Si", 0.8333, 0.8333, 0.1076], ["Si", 0.6667, 1.0, 0.1076], ["Si", 0.8333, 0.3333, 0.1076], ["Si", 0.0, 0.6667, 0.1076], ["Si", 0.0, 0.1667, 0.1076], ["C", 0.1667, 0.6667, 0.121], ["C", 0.3333, 0.0, 0.121], ["C", 0.1667, 0.1667, 0.121], ["C", 0.3333, 0.5, 0.121], ["C", 0.5, 0.8333, 0.121], ["C", 0.5, 0.3333, 0.121], ["C", 0.6667, 0.6667, 0.121], ["C", 0.8333, 0.0, 0.121], ["C", 0.6667, 0.1667, 0.121], ["C", 0.8333, 0.5, 0.121], ["C", 0.0, 0.8333, 0.121], ["C", 0.0, 0.3333, 0.121], ["Si", 0.1667, 0.6667, 0.1614], ["Si", 0.3333, 0.0, 0.1614], ["Si", 0.1667, 0.1667, 0.1614], ["Si", 0.3333, 0.5, 0.1614], ["Si", 0.5, 0.8333, 0.1614], ["Si", 0.5, 0.3333, 0.1614], ["Si", 0.6667, 0.6667, 0.1614], ["Si", 0.8333, 0.0, 0.1614], ["Si", 0.6667, 0.1667, 0.1614], ["Si", 0.8333, 0.5, 0.1614], ["Si", 0.0, 0.8333, 0.1614], ["Si", 0.0, 0.3333, 0.1614], ["C", 1.0, 0.5, 0.1747], ["C", 0.1667, 0.8333, 0.1747], ["C", 0.0, 0.0, 0.1747], ["C", 0.1667, 0.3333, 0.1747], ["C", 0.3333, 0.6667, 0.1747], ["C", 0.3333, 0.1667, 0.1747], ["C", 0.5, 0.5, 0.1747], ["C", 0.6667, 0.8333, 0.1747], ["C", 0.5, 1.0, 0.1747], ["C", 0.6667, 0.3333, 0.1747], ["C", 0.8333, 0.6667, 0.1747], ["C", 0.8333, 0.1667, 0.1747], ["Si", 1.0, 0.5, 0.2151], ["Si", 0.1667, 0.8333, 0.2151], ["Si", 0.0, 0.0, 0.2151], ["Si", 0.1667, 0.3333, 0.2151], ["Si", 0.3333, 0.6667, 0.2151], ["Si", 0.3333, 0.1667, 0.2151], ["Si", 0.5, 0.5, 0.2151], ["Si", 0.6667, 0.8333, 0.2151], ["Si", 0.5, 1.0, 0.2151], ["Si", 0.6667, 0.3333, 0.2151], ["Si", 0.8333, 0.6667, 0.2151], ["Si", 0.8333, 0.1667, 0.2151], ["C", 0.1667, 0.6667, 0.2286], ["C", 0.3333, 0.0, 0.2286], ["C", 0.1667, 0.1667, 0.2286], ["C", 0.3333, 0.5, 0.2286], ["C", 0.5, 0.8333, 0.2286], ["C", 0.5, 0.3333, 0.2286], ["C", 0.6667, 0.6667, 0.2286], ["C", 0.8333, 0.0, 0.2286], ["C", 0.6667, 0.1667, 0.2286], ["C", 0.8333, 0.5, 0.2286], ["C", 0.0, 0.8333, 0.2286], ["C", 0.0, 0.3333, 0.2286], ["H", 0.1667, 0.6667, 0.2515], ["H", 0.3333, 0.0, 0.2515], ["H", 0.1667, 0.1667, 0.2515], ["H", 0.3333, 0.5, 0.2515], ["H", 0.5, 0.8333, 0.2515], ["H", 0.5, 0.3333, 0.2515], ["H", 0.6667, 0.6667, 0.2515], ["H", 0.8333, 0.0, 0.2515], ["H", 0.6667, 0.1667, 0.2515], ["H", 0.8333, 0.5, 0.2515], ["H", 0.0, 0.8333, 0.2515], ["H", 0.0, 0.3333, 0.2515], ["O", 0.5083, 0.3434, 0.7922], ["O", 0.1814, 0.3675, 0.9667], ["O", 0.8229, 0.8919, 0.7425], ["O", 0.1026, 0.5164, 0.8418], ["O", 0.0832, 0.4809, 0.7413], ["O", 0.657, 0.992, 0.6594], ["O", 0.3722, 0.6629, 0.8852], ["B", 0.07, 0.347, 0.7355], ["B", 0.2032, 0.7053, 0.6807], ["O", 0.1767, 0.3242, 0.7434], ["B", 0.498, 0.2923, 0.8214], ["O", 0.1383, 0.7764, 0.6938], ["B", 0.8774, 0.2198, 0.696], ["O", 0.6446, 0.3403, 0.8304], ["O", 0.6328, 0.3679, 0.7046], ["O", 0.7973, 0.1283, 0.6195], ["B", 0.0523, 0.7621, 0.7171], ["O", 0.3079, 0.2126, 0.7618], ["O", 0.9114, 0.0628, 0.9279], ["B", 0.3912, 0.615, 0.9099], ["B", 0.4412, 0.9083, 0.6891], ["B", 0.4765, 0.5892, 0.766], ["B", 0.5347, 0.3675, 0.6856], ["B", 0.7745, 0.9944, 0.6709], ["O", 0.6669, 0.8627, 0.6189], ["Mg", 0.4582, 0.8089, 0.7881], ["O", 0.2647, 0.8949, 0.8421], ["Mg", 0.0888, 0.1693, 0.6507], ["O", 0.5322, 0.934, 0.7123], ["O", 0.4241, 0.0125, 0.6768], ["O", 0.631, 0.3163, 0.6185], ["O", 0.7804, 0.2665, 0.6892], ["O", 0.851, 0.3533, 0.8529], ["O", 0.5496, 0.999, 0.9645], ["B", 0.0327, 0.251, 0.7978], ["B", 0.1979, 0.2005, 0.7411], ["B", 0.2563, 0.4995, 0.953], ["B", 0.994, 0.7038, 0.9525], ["B", 0.3018, 0.8334, 0.8194], ["O", 0.3787, 0.0097, 0.7355], ["O", 0.3672, 0.1947, 0.6192], ["O", 0.1722, 0.1571, 0.9248], ["Mg", 0.5735, 0.147, 0.65], ["O", 0.3503, 0.7425, 0.8274], ["O", 0.0634, 0.068, 0.7482], ["B", 0.9706, 0.9433, 0.7363], ["B", 0.3025, 0.2463, 0.9137], ["O", 0.9047, 0.39, 0.9227], ["B", 0.6923, 0.7639, 0.7352], ["O", 0.5267, 0.6762, 0.9234], ["O", 0.3467, 0.7606, 0.6825], ["O", 0.5009, 0.4573, 0.6207], ["O", 0.5644, 0.99, 0.7612], ["B", 0.704, 0.2847, 0.8479], ["B", 0.4896, 0.9807, 0.7365], ["B", 0.2954, 0.3212, 0.694], ["O", 0.442, 0.2881, 0.9245], ["O", 0.6742, 0.6939, 0.7104], ["O", 0.6541, 0.8034, 0.964], ["O", 0.8639, 0.6713, 0.9651], ["Mg", 0.2328, 0.6914, 0.8673], ["O", 0.6186, 0.1512, 0.8602], ["O", 0.0341, 0.0141, 0.9645], ["O", 0.998, 0.4962, 0.6214], ["B", 0.6937, 0.9534, 0.8317], ["O", 0.9104, 0.183, 0.7858], ["B", 0.3291, 0.046, 0.842], ["O", 0.2076, 0.3432, 0.6769], ["O", 0.2741, 0.5012, 0.9244], ["O", 0.147, 0.0156, 0.6611], ["B", 0.729, 0.7373, 0.6835], ["O", 0.4062, 0.1241, 0.8184], ["B", 0.0052, 0.5513, 0.6473], ["O", 0.8412, 0.4254, 0.7293], ["B", 0.9845, 0.4661, 0.8585], ["B", 0.1142, 0.957, 0.6348], ["B", 0.6638, 0.9887, 0.6277], ["O", 0.016, 0.8689, 0.7187], ["O", 0.1547, 0.3198, 0.8089], ["O", 0.3544, 0.1748, 0.9672], ["O", 0.8426, 0.2243, 0.9636], ["O", 0.0192, 0.6626, 0.7375], ["O", 0.6391, 0.0345, 0.9027], ["B", 0.4741, 0.2627, 0.9515], ["B", 0.9812, 0.5189, 0.7362], ["O", 0.5178, 0.3028, 0.6597], ["Mg", 0.2671, 0.5224, 0.8213], ["O", 0.3045, 0.8678, 0.7916], ["O", 0.6662, 0.9065, 0.8063], ["O", 0.1233, 0.5779, 0.6652], ["O", 0.3164, 0.3104, 0.8866], ["B", 0.3521, 0.2587, 0.8638], ["O", 0.4216, 0.3391, 0.8402], ["O", 0.3932, 0.6005, 0.7859], ["O", 0.126, 0.7931, 0.965], ["O", 0.726, 0.6356, 0.666], ["O", 0.8351, 0.6703, 0.62], ["O", 0.156, 0.3225, 0.6212], ["O", 0.0245, 0.0006, 0.6199], ["O", 0.3377, 0.6556, 0.621], ["O", 0.4428, 0.4143, 0.6937], ["B", 0.5623, 0.6694, 0.951], ["O", 0.5114, 0.5399, 0.9658], ["O", 0.5343, 0.0005, 0.619], ["O", 0.7241, 0.0027, 0.8565], ["O", 0.245, 0.1945, 0.711], ["O", 0.3115, 0.6319, 0.9668], ["O", 0.1548, 0.8655, 0.6218], ["O", 0.9899, 0.4827, 0.9675], ["B", 0.0338, 0.0807, 0.938], ["Mg", 0.3668, 0.0629, 0.7766], ["B", 0.4257, 0.3431, 0.7708], ["B", 0.4986, 0.325, 0.6288], ["B", 0.9658, 0.5291, 0.9118], ["Mg", 0.26, 0.4951, 0.6459], ["O", 0.8968, 0.1293, 0.6772], ["B", 0.9101, 0.3614, 0.9513], ["Mg", 0.7106, 0.0125, 0.9386], ["O", 0.9927, 0.652, 0.9253], ["O", 0.9029, 0.5753, 0.6595], ["Mg", 0.2638, 0.0229, 0.6957], ["O", 0.5885, 0.7255, 0.7553], ["O", 0.4681, 0.4678, 0.7554], ["O", 0.946, 0.2441, 0.7213], ["O", 0.791, 0.8797, 0.6762], ["B", 0.8193, 0.6265, 0.6471], ["B", 0.6575, 0.0691, 0.8767], ["O", 0.0133, 0.5525, 0.8834], ["B", 0.7512, 0.3545, 0.7074], ["O", 0.3096, 0.1107, 0.8647], ["O", 0.6136, 0.3225, 0.9635], ["Mg", 0.7558, 0.0135, 0.7693]]}, "definitions": "The barrier for holes is the channel's valence edge less the insulator's, and that for electrons is the insulator's conduction edge less the channel's. By our own rule, the glass's valence edge passes over one filled level for every 20 anions, which in oxides usually puts it 0.2 to 0.7 eV under the highest, and with nitrogen can put it further. Its conduction edge passes over up to as many empty levels that are spread over fewer than ten atoms.", "notes_on_the_results": {"known_limit": "Against 12 measured cases on GaN and SiC, ten of this method's conduction edges were within about 0.8 eV, as often high as low. MgO's was about 3 eV too low, and that of an oxide of Al and Ti 1.5 eV too high. So a change in the barrier for electrons between insulators was no better than predicting none. "}, "run_times": ["r²SCAN and HSE06 on the channel's crystal (8 atoms): 8 s on 16 vCPUs (Intel Xeon).", "melt, quench and vibrations of the glass with PET-MAD, 6 runs (132 atoms): 3,527 to 3,620 s each on 4 vCPUs (AMD EPYC).", "r²SCAN relaxation of the glass in the DFT code, 6 runs (132 atoms): 134 to 739 s each on 16 vCPUs (AMD EPYC, Intel Xeon).", "levels of the glass in the DFT code, once with HSE06 and twice with dielectric-dependent PBE0, 6 runs (132 atoms): 233 to 580 s each on 16 vCPUs (AMD EPYC, Intel Xeon).", "melt and quench of the insulator on the channel with PET-MAD, 10 runs (300 atoms): 904 to 1,812 s each on 16 vCPUs (AMD EPYC, Intel Xeon).", "r²SCAN relaxation of the stack in the DFT code, 10 runs (396 atoms): 189 to 757 s each on 16 vCPUs (AMD EPYC, Intel Xeon)."]}